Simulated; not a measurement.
{"step": "Zr(MeCp)2* → Zr(MeCp)* + (MeCp)*", "abbreviations": {"MeCp": "methylcyclopentadienyl, C6H7"}, "face": "ZrSi₂(021)", "about": "Part of a network of reactions for the thermal atomic layer deposition of ZrSi2 on itself. The slab was cut from the crystal at rev-vdW-DF2's lattice (a = 3.698, b = 14.789, c = 3.674 Å), and is 8.9 Å thick, with its lowest 56% of atoms held and Si outermost. In rev-vdW-DF2 it had the lowest surface energy, by only 2.8%, of 36 endings of 9 low-index faces that aren't polar, each in its smallest cell, at chemical potentials midway between those of the film's equilibria with its two neighbouring solids. In rev-vdW-DF2's tests of this slab with Cl, CO and an adatom, a finer k-mesh than the energies' moved an energy of adsorption by up to 0.02 eV (1.3%), a wider cell (where the site was the same) by 0.03 eV (2.3%), and more held layers by 0.10 eV (7.1%), where the percentages are of those energies' mean size. By rev-vdW-DF2's static energies this ending would take up more Si even at the film's Si-poor limit, so a lone fragment here binds to a face that would probably be partly covered.", "method": "Plane-wave PAW DFT in our DFT code. rev-vdW-DF2 made the structures and vibrations, from starts that learned potentials proposed, and r²SCAN+rVV10, optB88-vdW and RPBE are single points on those structures. optB88-vdW is close kin to rev-vdW-DF2, so their agreement shows little, and RPBE has no dispersion, so it binds large fragments too weakly. A star marks what is adsorbed. Each fragment is alone in its cell on a clean face, where a film that grows is crowded and rough. Energies are electronic, with no zero-point energy unless they say so. The slab is Zr30Si60, with its lowest 50 atoms held, in a cell of 1.53 nm² by 27.5 Å, with a dipole correction. Its k-mesh is 2×2 shifted for structures and 2×2 shifted for energies, which are extrapolated from a Gaussian smearing of 0.2 eV. Each energy had a search for lower electronic states. rev-vdW-DF2's also tested for a magnet, and the other methods have spin only where it found one. Wavenumbers are with the slab held still, so by the reduced mass the stretch of a bond to one of its atoms is too low, by up to about half where that atom is much the lighter. Reactants and products are each at their lowest found, and apart, from runs that aren't among those timed here. Atoms count as bonded within 1.22 times the sum of their covalent radii plus 0.1 Å, and hollows of different stacking aren't told apart.", "search": "The learned potential PET-MAD began 32 scans, and refined the lowest, which it also tried at 24 other places. Another learned potential climbed from 32 copies of the lowest tops. DFT tried 2 of the lowest paths, and a lower one may exist. Moves between sites and conformers are taken to be faster than the step. One calculator jumped between all these structures, which is the likely cause of any warning on its trajectory's energy.", "known_errors": ["Against 15 barriers of small molecules on Ru, Rh, Ir and NiAl, derived from measurements (three are those of functionals that match molecular beams, one of them RPBE), the mean absolute error was 0.41 eV (46% of the mean size) in rev-vdW-DF2, 0.50 (55%) in r²SCAN+rVV10, 0.35 (39%) in optB88-vdW and 0.16 (18%) in RPBE. On average rev-vdW-DF2 put the 7 from the gas 0.56 eV (77%) too low, the 5 splittings on the surface 0.29 eV (31%) too low and the 3 recombinations 0.28 eV (22%) too high. In rev-vdW-DF2, 29 differences between them of over 0.2 eV (0.87 on average) were 58% off, and 86% had the right sign. So rev-vdW-DF2 missed our pass mark (0.2 eV and 25%, with differences under 50% off and 85% right in sign). RPBE met it. Trends between faces are barely tested. No measured case had a halogen, a precursor or a large ligand, or was on Mo or a silicide.", "In all 26 whole reactions that were checked against tabulated enthalpies (of metal halides, carbonyls and RuO₄), all four methods put the way from the gaseous precursor to the film too far uphill, by a mean 1.6 to 1.9 eV a molecule (47% to 57% of the mean size). Their spread doesn't show this error, and how it's shared among the steps is unknown.", "A random 162 steps were searched again on PET-MAD alone, about three times as hard and from another seed. In rev-vdW-DF2 its top was over 0.1 eV lower (about 14% of a typical barrier) in 24, and that much higher in 11. Only 10 of the lower ones were converged saddles that lead to the products, and those were at most 0.5 eV lower.", "As a test of the program alone, VASP made r²SCAN+rVV10 single points on the same structures for 1099 steps of smaller fragments without spin. Its barriers differed from our DFT code's by a mean 0.004 eV (0.6% of their mean size), and by at most 0.03."], "outcome": "The top is a saddle that was converged on DFT's forces, with a negative curvature along its mode. DFT relaxations from its two sides gave the structures before and after it. Those could stop at 0.05 eV/Å, so either may be a shelf and no true minimum. It's the highest point of a path of several stages, not all of which DFT followed. The reactants are still whole on both sides of this saddle, so it only changes how they're bound. A further search went on from there towards the products, and its top lies 0.15 eV lower in rev-vdW-DF2.", "top_above_the_reactants_eV": {"rev-vdW-DF2": 1.17, "r²SCAN+rVV10": 1.22, "optB88-vdW": 1.14, "RPBE": 1.18, "range": "0.08 eV, 7% of their mean size (0.08 eV without RPBE)"}, "reaction_energy_eV": {"rev-vdW-DF2": -0.33, "r²SCAN+rVV10": -0.33, "optB88-vdW": -0.28, "RPBE": -0.3, "range": "0.05 eV, 16% of their mean size (0.05 eV without RPBE)", "signs": "agree"}, "rates": {"about": "By transition-state theory, at kT/h over the highest in free energy of the top and the two sides, with no tunnelling, diffusion or count of equivalent paths. Where two fragments meet, a constant is per site, and is to be multiplied by both coverages. The adsorbate's atoms vibrate harmonically on a rigid slab, with imaginary modes and those under 50 cm⁻¹ raised to that, which understates the entropy of what is loosely bound.", "°C": [200, 300, 400], "forward": {"rev-vdW-DF2_zero_point_change_to_the_top_eV": -0.06, "rev-vdW-DF2_prefactor_over_the_top_at_300_°C_per_s": "9.3e+12", "log10_rate_constant_per_s": {"rev-vdW-DF2": [1.1, 3.2, 4.7], "r²SCAN+rVV10": [0.6, 2.8, 4.3], "optB88-vdW": [1.5, 3.5, 5.0], "RPBE": [1.0, 3.1, 4.6], "range": [0.9, 0.7, 0.7], "range_without_RPBE": [0.9, 0.7, 0.7]}}, "backward": {"rev-vdW-DF2_zero_point_change_to_the_top_eV": -0.04, "rev-vdW-DF2_prefactor_over_the_top_at_300_°C_per_s": "5.1e+12", "log10_rate_constant_per_s": {"rev-vdW-DF2": [-2.9, -0.1, 1.8], "r²SCAN+rVV10": [-3.5, -0.6, 1.4], "optB88-vdW": [-2.0, 0.6, 2.4], "RPBE": [-2.7, 0.0, 1.9], "range": [1.5, 1.2, 1.0], "range_without_RPBE": [1.5, 1.2, 1.0]}}}, "in_rev-vdW-DF2": {"apart": {"Zr(MeCp)2*": "Zr to 2 Si and 2 Zr", "Zr(MeCp)*": "Zr to 4 Si and 2 Zr", "(MeCp)*": "C to 1 Zr; C to 1 Si"}, "along_the_path": {"before": {"eV_against_the_top_on_the_structures_mesh": -0.5, "parting_Zr1–C9_Å": 2.52, "bonded": "Zr to 2 Si"}, "top": {"eV_against_the_top_on_the_structures_mesh": 0.0, "parting_Zr1–C9_Å": 2.52, "bonded": "Zr to 2 Si and 1 Zr; H to 1 Zr"}, "after": {"eV_against_the_top_on_the_structures_mesh": -0.18, "parting_Zr1–C9_Å": 2.51, "bonded": "Zr to 3 Si and 3 Zr"}}, "at_the_top": {"bonds_to_the_slab_Å": {"Zr1–Si(s)": [2.69, 2.81], "Zr1–Zr(s)": [3.7], "H21–Zr(s)": [2.34]}, "own_bonds_Å": {"Zr1–C6": 2.59, "C2–C6": 1.5, "Zr1–C7": 2.54, "C6–C7": 1.42, "Zr1–C9": 2.52, "C7–C9": 1.43, "Zr1–C11": 2.54, "C9–C11": 1.42, "Zr1–C13": 2.59, "C6–C13": 1.42, "C11–C13": 1.42, "Zr1–C19": 2.89, "C15–C19": 1.5, "Zr1–C20": 2.38, "C19–C20": 1.44, "Zr1–C22": 2.67, "C20–C22": 1.44, "C22–C24": 1.41, "C19–C26": 1.41, "C24–C26": 1.4}, "bader_charge_e": 0.6, "bader_charges_e": {"Zr1": 1.7, "C2": 0.03, "C6": -0.11, "C7": -0.2, "C9": -0.18, "C11": -0.16, "C13": -0.13, "C15": 0.03, "C19": -0.09, "C20": -0.32, "C22": -0.18, "C24": -0.05, "C26": -0.06}, "work_function_eV": {"clean": 4.93, "with_it": 4.1}, "d_band_centre_of_the_bonded_atoms_when_clean_eV": 1.28, "largest_move_of_a_slab_atom_Å": 0.13, "wavenumbers_cm-1": "88i 42 50 60 67 87 92 96 109 123 125 141 167 175 241 268 292 325 334 342 353 581 589 592 604 616 623 682 722 768 775 793 822 831 843 876 879 919 935 951 962 966 1000 1003 1011 1042 1048 1056 1060 1175 1206 1232 1233 1297 1345 1353 1362 1368 1372 1396 1402 1419 1429 1437 1445 1452 1477 2817 2918 2931 2967 2990 2998 3016 3048 3093 3108 3119 3120 3134 3196", "structure_Å": "Zr1 0.00 0.00 1.56; C2 2.98 -1.14 3.26; H3 3.75 -0.95 4.02; H4 2.44 -2.06 3.55; H5 3.49 -1.34 2.30; C6 2.05 0.03 3.15; C7 2.17 1.12 2.25; H8 3.02 1.26 1.58; C9 1.12 2.05 2.51; H10 0.96 3.01 2.03; C11 0.33 1.52 3.56; H12 -0.55 1.98 4.00; C13 0.92 0.29 3.96; H14 0.57 -0.34 4.76; C15 -3.58 0.12 2.88; H16 -3.60 0.85 3.70; H17 -4.52 -0.47 2.94; H18 -3.60 0.67 1.93; C19 -2.39 -0.78 2.99; C20 -1.75 -1.56 1.95; H21 -2.33 -1.88 1.07; C22 -0.73 -2.36 2.57; H23 -0.13 -3.12 2.07; C24 -0.81 -2.14 3.96; H25 -0.16 -2.60 4.71; C26 -1.81 -1.19 4.22; H27 -2.07 -0.77 5.19; Zr(s) -1.76 -1.73 -1.20; Si(s) 1.02 -1.52 -0.41; Si(s) -1.78 1.04 -0.35"}}, "notes": ["Whatever has over nine atoms other than H is in a wider cell than the rest. Each energy is taken against its own cell's clean slab."], "run_times": ["a search for a fragment's poses with the learned potential PET-MAD (117 atoms): 1,106 s on 16 vCPUs (AMD EPYC).", "a search for a step's saddles with the learned potential PET-MAD, 2 runs (117 atoms): 2,418 to 2,539 s each on 16 vCPUs (Intel Xeon).", "rev-vdW-DF2 search for a saddle and its ends in our DFT code, with the learned potential PET-MAD choosing the steps, 3 runs (117 atoms): 566 to 1,717 s each on 16 vCPUs (AMD EPYC, Intel Xeon).", "rev-vdW-DF2 relaxation of a slab in our DFT code (90 atoms): 52 s on 16 vCPUs (AMD EPYC).", "rev-vdW-DF2 single point on a slab in our DFT code, with a search for lower electronic states, 3 runs (90 to 117 atoms): 38 to 316 s each on 16 vCPUs (AMD EPYC, Intel Xeon).", "r²SCAN+rVV10 single point on a slab in our DFT code, with a search for lower electronic states, 2 runs (90 to 117 atoms): 129 to 356 s each on 16 vCPUs (AMD EPYC, Intel Xeon).", "optB88-vdW single point on a slab in our DFT code, with a search for lower electronic states, 2 runs (90 to 117 atoms): 42 to 134 s each on 16 vCPUs (Intel Xeon).", "RPBE single point on a slab in our DFT code, with a search for lower electronic states, 2 runs (90 to 117 atoms): 39 to 79 s each on 16 vCPUs (AMD EPYC, Intel Xeon).", "searches for saddles and their ends with a learned potential, and not DFT (117 atoms): 21 s on one shared H100.", "rev-vdW-DF2 force constants of an adsorbate by finite differences in our DFT code, 5 runs (117 atoms): 558 to 1,289 s each on 16 vCPUs (AMD EPYC, Intel Xeon)."]}